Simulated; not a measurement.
{"formula": "H2Se", "space_group": "Pbcm", "property": "band gap", "method": {"name": "HSE06, without phonons or spin–orbit coupling, but for the values that name the coupling", "program": "dft", "known_error": "In our tests on crystals of molecules or rare-gas atoms, HSE06's gap was 2 to 4.6 eV narrower than our G₀W₀'s and 3.8 narrower than one measured band gap, though 0.3 above one edge of absorption."}, "notes": ["Coordinates of k are in the reciprocal axes of the conventional cell."], "structure": {"cell": {"a": 4.201, "b": 13.623, "c": 6.785}, "sites": [["H", "4d", 0.192, 0.2186, 0.25], ["H", "4d", 0.2172, 0.0613, 0.25], ["H", "8e", 0.3274, 0.6224, 0.5929], ["Se", "4d", 0.0376, 0.636, 0.25], ["Se", "4d", 0.4333, 0.3924, 0.25]], "relaxed_in": "r²SCAN+rVV10", "starting_structure": "a guess, made by putting other elements into another crystal's structure, and relaxing or resizing it with learned potentials"}, "values": {"band_gap_eV": 4.69, "gap_type": "indirect, but nearly direct", "valence_top_at": "zone-boundary point k = (0.5, 0, 0)", "conduction_bottom_at": "Γ", "least_direct_gap_eV": 4.71, "least_direct_gap_at": "Γ", "band_gap_with_spin_orbit_eV": 4.64}, "ground_state": {"method": "r²SCAN+rVV10", "program": "dft", "energy_above_hull_meV_per_atom": 0, "band_gap_eV": 4.05, "magnetic_order": "none"}, "notes_on_the_results": {"notes": ["The gap with spin–orbit coupling is HSE06's, less the 0.05 eV that the coupling takes from the gap in r²SCAN on this structure."]}, "run_times": {"this_property": ["HSE06 single point with band energies (24 atoms, 18 k-points, bands at 7 k-points): 22 s on 16 vCPUs (Intel Xeon).", "r²SCAN single point, 2 runs (24 atoms): 13 s (24 k-points) and 26 s (96 k-points) on 4 vCPUs (Intel Xeon).", "r²SCAN single point with band energies, 2 runs (24 atoms, 24 k-points): 11 s (bands at 57 k-points) and 12 s (bands at 27 k-points) on 16 vCPUs (Intel Xeon).", "r²SCAN single point with band energies (24 atoms, 24 k-points, bands at 10 k-points): 16 s on 4 vCPUs (Intel Xeon).", "r²SCAN+SOC single point with band energies (24 atoms, 24 k-points, with a search for the band edges over many further k-points): 21 s on 16 vCPUs (Intel Xeon).", "Together these used 21 vCPU-minutes.", "Of these, the runs added for a study of the band edges with spin–orbit coupling (methods run: r²SCAN, r²SCAN+SOC) used 15 vCPU-minutes.", "A calculation may also rest on runs that weren't added for it."]}}